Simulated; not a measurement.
{"material": "amorphous Ti₅₆Ta₂₅Bi₁₉ oxide", "family": "optical oxide films and glasses", "design": {"base": "Ti", "second": "Ta", "second_percent": 25, "third": "Bi", "third_percent": 19, "fourth": null, "fourth_percent": 0}, "nominal_atomic_percent": {"Bi": 6.27, "O": 67.0, "Ta": 8.25, "Ti": 18.48}, "method": "One cell of this glass, which learned potentials quenched from the melt and DFT then relaxed. One cell's values scatter about the glass's. Springs kept the hot anions from pairing. So fast a quench leaves more disorder than a real glass has, and the composition may really crystallise or unmix. VASP then calculated the cells in r²SCAN+rVV10 at one k-point, without spin. A learned potential proposes how the ions follow a strain or a field, and directions in which it slides are pinned. That can leave one cell's modulus a fifth too high. The moduli are Voigt's averages, an upper bound. Neighbours are counted within 1.32 times the cation's usual distance to its three nearest anions, and their means are over the cations. The mean bond length averages each kind of bond's median. The formation energy is from the elements' crystals and molecules, with no correction. The electrons' responses are plain r²SCAN's. The spectrum is of independent electrons on a finer mesh, with the empty bands raised by HSE06's shift. Tauc's line is fitted where α is 30,000 to 200,000 per cm, and no gap is given where it ends well below the cells' lowest transitions. The index is at 633 nm, from ε∞ in a finite field, with that spectrum's dispersion.", "check_against_measurements": {"summary": "Against measurements on dense films and bulk glasses of oxides and oxynitrides, this method's mean error, and its root-mean-square error in a change, were: density 1% low and 5% (45 cases); Young's modulus 18% low and 21% (29 cases); index 1% high and 3% (34 cases); dielectric constant κ 3% low and 37% (76 cases); Tauc gap 13% low and 23% (31 cases, and 1 with no value). Over amorphous materials of all sorts, they were 1% high and 2% for 50 bond lengths, and 1% high and 13% for 53 coordination numbers. No formation energy or thermal conductivity was compared.", "properties": {"density": {"bar": "met", "least_change_taken_as_resolved": "12%"}, "Young's modulus": {"bar": "missed, with an error in a change of 21% (23% among films), against a bar of 11% and 64% for predicting no change", "least_change_taken_as_resolved": "26%"}, "refractive index": {"bar": "missed, with an error in a change of 4.1% among films, against a bar of 3.5% and 19% for predicting no change", "least_change_taken_as_resolved": "7%"}, "dielectric constant κ": {"bar": "missed, with an error in a change of 37% (45% among films), against a bar of 15% and 90% for predicting no change", "least_change_taken_as_resolved": "57%"}, "Tauc gap": {"bar": "missed, with an error in a change of 23%, against a bar of 9% and 39% for predicting no change", "least_change_taken_as_resolved": "26%"}, "mean bond length": {"bar": "missed, with an error in a change of 2.7% among films, against a bar of 2% and 22% for predicting no change", "least_change_taken_as_resolved": "4%"}, "mean coordination number": {"bar": "missed, with an error in a change of 13% (15% among films), against a bar of 10% and 69% for predicting no change", "least_change_taken_as_resolved": "17%"}}}, "atoms_in_the_cell": {"Bi": 6, "O": 65, "Ta": 8, "Ti": 18}, "density_g_per_cm3": 6.089, "youngs_modulus_gpa": 87.324, "mean_coordination": 5.75, "mean_bond_length_angstrom": 2.033, "formation_energy_ev_per_atom": -2.928, "bulk_modulus_gpa": 72.043, "shear_modulus_gpa": 33.638, "failures": [], "structure_from_the_learned_potential": {"cubic_cell_side_angstrom": 10.838, "positions_angstrom": {"Bi": [[1.073, 10.381, 5.715], [10.174, 0.96, 0.054], [0.594, 4.82, 1.852], [4.872, 2.09, 2.401], [0.859, 3.511, 5.716], [6.787, 9.771, 6.036]], "O": [[3.365, 7.681, 4.754], [1.24, 7.006, 6.221], [5.327, 2.333, 10.741], [1.804, 9.349, 3.44], [6.908, 4.667, 9.743], [6.987, 3.634, 1.782], [1.012, 10.808, 1.479], [2.073, 9.057, 7.464], [7.647, 6.117, 0.811], [3.144, 10.302, 5.495], [9.475, 5.928, 5.675], [1.622, 8.625, 0.274], [3.703, 6.248, 7.237], [8.847, 10.648, 7.472], [0.096, 4.798, 10.554], [10.093, 1.888, 8.559], [8.365, 6.127, 8.038], [9.804, 9.212, 1.859], [1.522, 2.765, 9.52], [0.136, 2.545, 1.973], [5.504, 9.847, 4.335], [5.454, 5.948, 2.742], [2.87, 3.79, 6.208], [2.237, 6.916, 2.485], [6.147, 8.12, 10.613], [0.333, 4.847, 7.608], [7.336, 8.562, 8.415], [9.141, 0.83, 2.059], [1.863, 6.551, 9.322], [5.591, 6.723, 8.804], [7.091, 1.242, 6.195], [8.336, 6.88, 3.11], [9.395, 4.486, 2.532], [3.616, 8.33, 9.287], [10.655, 8.001, 8.659], [10.655, 6.947, 1.437], [7.304, 7.248, 5.623], [3.227, 0.756, 9.099], [8.823, 7.718, 10.251], [1.275, 5.084, 4.251], [2.779, 2.846, 2.095], [0.703, 10.413, 9.27], [1.394, 1.324, 6.897], [8.724, 2.678, 0.31], [4.969, 8.612, 7.01], [7.192, 1.916, 9.117], [7.454, 8.791, 1.698], [3.366, 4.551, 8.994], [5.743, 10.706, 8.06], [8.007, 2.263, 3.85], [4.002, 6.181, 0.358], [6.48, 0.154, 2.027], [6.009, 4.535, 6.471], [8.467, 9.537, 4.291], [9.68, 8.319, 6.402], [4.439, 8.668, 2.048], [4.798, 2.65, 7.862], [8.396, 3.322, 6.662], [1.139, 1.426, 4.342], [8.815, 10.328, 10.134], [7.384, 4.732, 4.426], [5.211, 10.382, 10.41], [3.476, 0.457, 2.849], [5.233, 2.61, 4.473], [10.812, 7.681, 3.919]], "Ta": [[1.291, 4.639, 9.194], [5.428, 8.959, 8.955], [6.895, 2.915, 5.231], [5.003, 1.316, 9.11], [8.45, 1.71, 7.737], [0.817, 8.688, 1.952], [7.329, 6.577, 9.68], [1.642, 1.408, 2.554]], "Ti": [[3.337, 7.915, 6.589], [1.493, 8.648, 9.234], [5.829, 9.495, 1.106], [3.771, 6.37, 9.378], [7.655, 5.648, 6.307], [9.054, 9.263, 8.76], [7.01, 3.19, 10.686], [10.44, 6.809, 7.089], [1.573, 6.872, 4.378], [1.476, 1.165, 8.659], [4.048, 6.856, 2.002], [8.909, 7.49, 1.269], [7.219, 5.411, 2.694], [4.224, 4.335, 7.189], [8.174, 10.245, 2.611], [9.04, 7.697, 4.709], [8.818, 2.8, 2.245], [3.781, 9.719, 3.929]]}}, "structure_relaxed_by_dft": {"cubic_cell_side_angstrom": 10.788, "positions_angstrom": {"Bi": [[1.072, 10.31, 5.673], [10.171, 0.987, 0.065], [0.615, 4.796, 1.819], [4.881, 2.135, 2.363], [0.76, 3.418, 5.659], [6.793, 9.688, 6.022]], "O": [[3.319, 7.697, 4.763], [1.227, 6.871, 6.217], [5.26, 2.331, 10.681], [1.775, 9.433, 3.464], [6.94, 4.659, 9.681], [6.932, 3.652, 1.746], [1.052, 10.766, 1.433], [2.044, 9.0, 7.374], [7.614, 6.127, 0.822], [3.174, 10.356, 5.498], [9.428, 5.885, 5.611], [1.63, 8.584, 0.256], [3.708, 6.164, 7.203], [8.827, 10.582, 7.436], [0.006, 4.766, 10.463], [10.052, 1.888, 8.497], [8.389, 6.124, 7.98], [9.791, 9.19, 1.912], [1.508, 2.705, 9.559], [0.125, 2.542, 1.982], [5.521, 9.794, 4.278], [5.438, 5.953, 2.753], [2.795, 3.76, 6.13], [2.234, 6.951, 2.507], [6.122, 8.088, 10.612], [0.284, 4.77, 7.573], [7.329, 8.526, 8.414], [9.139, 0.835, 2.038], [1.851, 6.465, 9.277], [5.582, 6.693, 8.796], [7.07, 1.228, 6.161], [8.321, 6.867, 3.102], [9.344, 4.486, 2.499], [3.58, 8.254, 9.19], [10.62, 7.915, 8.622], [10.627, 6.934, 1.439], [7.278, 7.232, 5.6], [3.162, 0.692, 9.052], [8.82, 7.718, 10.229], [1.242, 4.995, 4.16], [2.753, 2.86, 2.039], [0.605, 10.302, 9.145], [1.365, 1.363, 6.865], [8.664, 2.645, 0.306], [4.978, 8.536, 6.968], [7.118, 1.906, 9.061], [7.434, 8.82, 1.721], [3.347, 4.473, 8.941], [5.702, 10.635, 8.015], [7.93, 2.225, 3.797], [3.972, 6.141, 0.366], [6.435, 0.228, 2.005], [5.983, 4.494, 6.429], [8.456, 9.504, 4.293], [9.681, 8.262, 6.36], [4.395, 8.656, 2.048], [4.728, 2.588, 7.773], [8.367, 3.312, 6.622], [1.124, 1.47, 4.329], [8.737, 10.324, 10.123], [7.37, 4.701, 4.398], [5.164, 10.328, 10.364], [3.493, 0.488, 2.835], [5.165, 2.624, 4.477], [0.035, 7.667, 3.926]], "Ta": [[1.243, 4.569, 9.15], [5.409, 8.892, 8.925], [6.839, 2.904, 5.212], [4.944, 1.284, 9.06], [8.397, 1.697, 7.697], [0.851, 8.672, 1.969], [7.339, 6.574, 9.641], [1.679, 1.399, 2.546]], "Ti": [[3.341, 7.858, 6.598], [1.501, 8.575, 9.191], [5.791, 9.48, 1.119], [3.756, 6.268, 9.326], [7.612, 5.623, 6.255], [9.077, 9.256, 8.775], [6.965, 3.175, 10.619], [10.351, 6.719, 7.101], [1.574, 6.766, 4.403], [1.421, 1.142, 8.62], [4.039, 6.847, 1.997], [8.89, 7.505, 1.296], [7.206, 5.403, 2.67], [4.163, 4.266, 7.098], [8.113, 10.271, 2.643], [9.046, 7.665, 4.687], [8.784, 2.787, 2.231], [3.78, 9.708, 3.957]]}}, "run_times": ["melt and quench on the learned potential PET-MAD-S 1.6, 6 runs (97 atoms): 3,756 to 8,791 s each on 4 vCPUs (AMD EPYC, Intel Xeon).", "r²SCAN+rVV10 relaxation in VASP, 6 runs (97 atoms): 378 to 5,714 s each on 16 vCPUs (AMD EPYC, Intel Xeon).", "r²SCAN response to a field in VASP, 3 runs (97 atoms): 1,430 to 2,365 s each on 16 vCPUs (AMD EPYC, Intel Xeon).", "r²SCAN response to a field in VASP (again, by damped steps, as the Born charges had missed their sum rule), 3 runs (97 atoms): 1,500 to 3,687 s each on 16 vCPUs (AMD EPYC, Intel Xeon).", "r²SCAN+rVV10 force constants in VASP, 3 runs (97 atoms): 612 to 1,066 s each on 16 vCPUs (AMD EPYC).", "r²SCAN+rVV10 elastic constants in VASP, 5 runs (97 atoms): 1,008 to 3,013 s each on 16 vCPUs (AMD EPYC, Intel Xeon).", "HSE06 levels in VASP, 3 runs (97 atoms): 205 to 212 s each on 16 vCPUs (AMD EPYC, Intel Xeon).", "r²SCAN optical spectrum in VASP, 3 runs (97 atoms): 513 to 671 s each on 16 vCPUs (AMD EPYC, Intel Xeon)."]}